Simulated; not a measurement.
{"property": "core-level binding energies and their shifts (XPS)", "surface": "bare NiAl(110)", "species": "AsH3 (arsine), after a reaction on the surface. It is split into AsH (bonded to the surface's Al and Ni) and 2 × H (bonded to the surface's Ni). Within the adsorbate 2 As–H bonds opened.", "structure_from": "r²SCAN+rVV10 in our DFT code relaxed it, after a search with a learned potential. That search was for the whole adsorbate and met this product on the way, so other products may lie lower, and the barrier to it wasn't calculated. In that functional it lies at -2.19 eV from the clean slab and the free adsorbate.", "series": ["Core levels of the products of the adsorption of the hydrides of Ge, As, Se and Br on bare NiAl(110), changing the element", "Core levels of the products of the adsorption of the hydrides of group 15 on bare NiAl(110), changing the element", "Core levels of the products of the adsorption of the compounds MH3 on bare NiAl(110), changing the central atom M", "Core levels of the products of the adsorption of AsH3 on bare silicides and aluminides, changing the compound"], "slab": "The slab was cut from the bulk crystal, with 4 atomic layers. The lowest 2 are held at the bulk's places. Here its cell has 32 Ni, 32 Al, As and 3 H in all, on 0.92 nm², which makes 1.08 of the added species per nm².", "definition": "A binding energy is the energy that takes one electron out of that atom's core shell, with the other electrons relaxed and the nuclei held, as in the main line of an X-ray photoelectron spectrum (XPS). It counts from the Fermi level. For a shift from a gas, the clean face's work function is added. A shift is this line less the other, so that a positive one is a higher binding energy. Its initial-state part is the change in the depth of the shell's Kohn–Sham level without a hole, and its final-state part is the rest, which is negative where the hole is better screened. Satellites, multiplets and vibrations are left out.", "method": "Plane-wave PAW DFT in VASP 6.6.1, in r²SCAN, RPBE and PBEsol, all on that one structure, with a cutoff of 450 eV, real-space projectors, Gaussian smearing of 0.15 eV, a Γ-centred 3×3 mesh, and the Coulomb kernel cut off across the vacuum. The PAW files are Ni, Al_GW, As_GW and H. Each energy is the difference of two self-consistent total energies, with and without the hole (ΔSCF). The hole is spherical and has no spin, and the rest of the core is frozen. The runs have no spin. The electron goes to the Fermi level. Our own classical correction, for a charge and its mirror image with the calculated dipole, takes out the repulsion of the hole's periodic images. Charges are Bader's, from critic2, and count the hole's own. They're only a rough guide to a shift, since a hole makes its atom's basin swell, and the border between two atoms of one element moves easily. So a species' gain of Bader electrons overstates what the hole draws from the slab, most of all where its atom is bonded to the surface. A bond here is a distance within about 0.4 Å of the sum of two covalent radii.", "scale": "The calculation gives only differences, so each functional is made to match one measured line of each element, which no shift depends on: As 3d5/2 at 41.7 eV from the Fermi level in arsenic (as given by the X-Ray Data Booklet); Ni 2p3/2 at 852.8 eV from the Fermi level in NiAl (as given by Hsu et al., 1988); Al 2p3/2 at 72.7 eV from the Fermi level in aluminium (as given by Preobrajenski et al., 2021).", "known_errors": "Our lab check was on faces of metals, clean and with atoms or small molecules. r²SCAN missed 19 measured shifts of the substrate's own top atoms by 0.07 eV on average, or 20% of their mean size (RPBE by 0.06 eV and PBEsol by 0.06 eV), and by 0.1 at most, and had the right sign in 15 of the 15 of 0.2 eV or more. It missed 34 binding energies by 0.20 eV on average, or 0.05% (RPBE by 0.26 eV and PBEsol by 0.27 eV), and by 0.7 at most. In a change of those from one species or surface to another it missed by 0.29 eV, or 23% of the changes' mean size. That met our own marks. It had no case like this one, with such a species on this sort of substrate, so these values' errors may be larger. The scale of As and Al is set in a metallic crystal, and carries over to other materials less well. On such scales r²SCAN's binding energies of gases were off from measurements by -0.1 to +0.1 eV for Sn, -1.2 to -0.3 eV for Ti, -1.1 to -0.3 eV for Cr, +0.3 to +0.4 eV for Fe and +0.2 to +0.9 eV for Co (at most 0.3%), and no other element was tested. A distance between such a line and another element's has that error too, and shifts between like compounds should be surer. On the molecules by which we chose the PAW files, r²SCAN's shifts differed on average from those of all-electron PySCF, whose whole core relaxes, by 0.07 eV for As (3%; 3 molecules; 0.03 eV in the final-state part alone), 0.08 eV for Ni (8%; 3 molecules; 0.23 eV in the final-state part alone) and 0.15 eV for Al (6%; 6 molecules; 0.09 eV in the final-state part alone). In tests on Al, Cu or Ru, a line moved by 0.02 eV on average and 0.07 at most with the holes twice as far apart, at the same coverage (6 holes, in PBEsol); by 0.01 eV on average and 0.02 at most with a finer k-mesh (6 holes, in PBEsol); by 0.04 eV on average and 0.14 at most with a cutoff of 600 eV and exact projectors (6 holes, in r²SCAN). At the top of a tall species the holes' distance moved one by 0.11 eV. No thicker slab of a metal was tested. No shift of a surface species from a free molecule was checked against measurements, and such a one also has the error of the face's vacuum level. The lines are for this coverage, and include the field of the species in the other cells. In three PBEsol tests outside metals, a quarter of the coverage moved a line by 0.14 to 0.37 eV, or 14 to 27% of the species' change to the vacuum level. A line also depends on its structure: bonds 0.02 Å shorter moved one molecule's Hf 4f by 0.22 eV.", "substrate": {"about": "Its own lines are of a hole in a supercell of 128 atoms of the bulk crystal, at the slab's calculated lattice. The scales' crystals have lattices of their own, so even a pure metal's line can differ a little from the one that sets its scale.", "binding_energy_eV": {"Ni 2p3/2": {"r²SCAN": 852.87, "RPBE": 852.87, "PBEsol": 852.87}, "Al 2p3/2": {"r²SCAN": 72.42, "RPBE": 72.48, "PBEsol": 72.46}}, "clean_face's_work_function_eV": {"r²SCAN": 4.83, "RPBE": 4.62, "PBEsol": 4.81}, "work_function_with_the_species_in_r²SCAN_eV": 4.48}, "lines": [{"line": "As 3d5/2", "atom": "As1", "which_is": "As in AsH, bonded to H, and to 2 Ni and 2 Al of the surface", "atoms_like_it_with_itself": 1, "bond_lengths_ang": {"H": [1.51], "surface Ni": [2.32, 2.32], "surface Al": [2.49, 2.49]}, "height_over_the_clean_face's_outermost_heavy_atom_ang": 1.4, "binding_energy_eV": {"r²SCAN": 40.95, "RPBE": 41.05, "PBEsol": 41.07}, "shifts": [{"from": "free AsH3's As bonded to 3 H", "eV": {"r²SCAN": -3.17, "RPBE": -3.25, "PBEsol": -3.02}, "initial-state_part_in_r²SCAN_eV": 0.87, "final-state_part_in_r²SCAN_eV": -4.04}], "in_r²SCAN": {"bader_charge_without_and_with_the_hole_e": [-0.74, -0.78], "species'_gain_of_bader_electrons_with_the_hole": 0.89, "correction_for_the_hole's_images_already_included_eV": 0.0}}, {"line": "Ni 2p3/2", "atom": "Ni2", "which_is": "surface Ni bonded to H, 6 Al and 3 Ni, and to As of the species", "atoms_like_it_with_itself": 2, "bond_lengths_ang": {"H": [1.63], "Al": [2.36, 2.39, 2.41, 2.64, 2.7, 2.73], "Ni": [2.57, 2.84, 2.86], "species As": [2.32]}, "height_over_the_clean_face's_outermost_heavy_atom_ang": 0.0, "binding_energy_eV": {"r²SCAN": 852.88, "RPBE": 852.89, "PBEsol": 852.88}, "shifts": [{"from": "the substrate's own line", "eV": {"r²SCAN": 0.01, "RPBE": 0.01, "PBEsol": 0.01}, "initial-state_part_in_r²SCAN_eV": -0.05, "final-state_part_in_r²SCAN_eV": 0.06}], "in_r²SCAN": {"bader_charge_without_and_with_the_hole_e": [-1.13, -0.49], "correction_for_the_hole's_images_already_included_eV": 0.0}}, {"line": "Al 2p3/2", "atom": "Al3", "which_is": "surface Al bonded to 6 Ni and 4 Al, and to As of the species", "atoms_like_it_with_itself": 2, "bond_lengths_ang": {"Ni": [2.43, 2.44, 2.52, 2.53, 2.7, 2.73], "Al": [2.88, 2.91, 2.92, 2.94], "species As": [2.49]}, "height_over_the_clean_face's_outermost_heavy_atom_ang": 0.0, "binding_energy_eV": {"r²SCAN": 72.69, "RPBE": 72.72, "PBEsol": 72.73}, "shifts": [{"from": "the substrate's own line", "eV": {"r²SCAN": 0.26, "RPBE": 0.25, "PBEsol": 0.28}, "initial-state_part_in_r²SCAN_eV": 0.41, "final-state_part_in_r²SCAN_eV": -0.15}], "in_r²SCAN": {"bader_charge_without_and_with_the_hole_e": [1.69, 0.15], "correction_for_the_hole's_images_already_included_eV": 0.0}}, {"line": "Ni 2p3/2", "atom": "Ni4", "which_is": "surface Ni bonded to H, 6 Al and 4 Ni", "atoms_like_it_with_itself": 2, "bond_lengths_ang": {"H": [1.66], "Al": [2.39, 2.45, 2.46, 2.48, 2.54, 2.54], "Ni": [2.57, 2.75, 2.83, 2.84]}, "height_over_the_clean_face's_outermost_heavy_atom_ang": -0.2, "binding_energy_eV": {"r²SCAN": 852.73, "RPBE": 852.73, "PBEsol": 852.73}, "shifts": [{"from": "the substrate's own line", "eV": {"r²SCAN": -0.14, "RPBE": -0.14, "PBEsol": -0.14}, "initial-state_part_in_r²SCAN_eV": -0.12, "final-state_part_in_r²SCAN_eV": -0.02}], "in_r²SCAN": {"bader_charge_without_and_with_the_hole_e": [-1.36, -0.6], "correction_for_the_hole's_images_already_included_eV": 0.0}}], "agreement_of_the_functionals": {"shifts_whose_sign_they_agree_on": 3, "shifts_whose_sign_they_disagree_on": 0, "other_shifts_within_0.1_eV_of_zero_in_one_or_more": 1, "their_mean_span": "0.07 eV, or 8% of the shifts' mean size"}, "clean_face's_top_atoms'_binding_energies_in_r²SCAN_eV": ["Al bonded to 6 Ni and 4 Al, 0.0 Å deep: 72.25", "Ni bonded to 6 Al and 4 Ni, 0.2 Å deep: 852.50", "Al bonded to 8 Ni and 6 Al, 2.1 Å deep: 72.27", "Ni bonded to 8 Al and 6 Ni, 2.1 Å deep: 852.83"], "structure": {"about": "In Å, with z along the outward normal. The atoms with lines are numbered, and the rest of the species and the slab's nearest atoms follow.", "cell_ang": [[11.43, 0.0, 0.0], [-5.715, 8.082, 0.0], [0.0, 0.0, 20.0]], "atoms": ["As1 0.00 0.00 0.00", "Ni2 1.78 -0.01 -1.49", "Al3 -0.01 2.05 -1.42", "Ni4 4.34 0.00 -1.60", "H 0.00 0.00 1.51", "H 3.08 0.34 -0.57", "Ni -1.78 0.00 -1.49", "Al 2.89 0.00 -3.58", "Al 5.71 0.00 -3.56", "Al 2.92 -2.11 -1.47", "Al 2.93 2.11 -1.48", "Ni -1.41 4.02 -1.66", "Ni 1.41 4.02 -1.65", "Al 5.71 -2.05 -1.45", "Al 5.72 2.04 -1.45", "Al 0.01 -2.05 -1.42", "Ni -1.43 1.98 -3.50", "Ni 1.42 1.99 -3.50", "Al 0.00 0.00 -3.44", "Ni 7.09 0.00 -1.60", "Ni 4.29 -2.03 -3.57", "Ni 4.30 2.04 -3.58", "Ni 1.43 -1.99 -3.50", "Al -2.92 2.11 -1.47", "Al -0.01 4.02 -3.57", "H -3.08 -0.34 -0.57"]}, "run_times": ["the ground state of a slab in VASP, in PBEsol and then RPBE and then r²SCAN (68 atoms): 1,231 s on 16 vCPUs (AMD EPYC).", "a core hole of a slab in VASP, in PBEsol and then RPBE and then r²SCAN, 4 runs (68 atoms): 611 to 981 s each on 16 vCPUs (AMD EPYC, Intel Xeon)."]}